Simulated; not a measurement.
{"formula": "Co3Ru", "space_group": "P-6m2", "property": "a calculation that gave no result", "of": {"calculation": "a search for hops in a learned potential", "settings": {"ion": "Co", "by": "vacancy"}}, "method": {"name": "a search for hops in a learned potential, for the crystal as relaxed in r²SCAN", "program": "UPET 0.3.1, and the DFT code"}, "notes": ["The remaining notes are on the crystal's structure and ground state.", "r²SCAN puts the magnetic metals Cr, Fe and Co too low in energy beside many of their compounds, so one that has been made can seem unstable, most of all where that element is among its competing phases.", "r²SCAN can give a metal moments that are too large, or that the real one lacks, and can choose the wrong order."], "caution": "The crystal's structure or ground state is in some doubt; see the notes after the results.", "structure": {"cell": {"a": 2.574, "c": 8.062}, "sites": [["Co", "1a", 0, 0, 0], ["Co", "2h", "1/3", "2/3", 0.2428], ["Ru", "1b", 0, 0, 0.5]], "relaxed_in": "r²SCAN", "starting_structure": "an ordered model of a disordered alloy, made by putting other elements into a structure from the Materials Project or the Crystallography Open Database and relaxing it with the learned potential PET-OMat"}, "ground_state": {"method": "r²SCAN", "program": "dft", "energy_above_hull_meV_per_atom": 150, "magnetic_order": "antiferromagnetic"}, "notes_on_the_results": {"notes": ["No barrier is given for Co by vacancies, since the search in the learned potential failed to reach the saddle of a hop that may decide the barrier. So DFT had no sound path to calculate. The search ran in the learned potential PET-OMat, in a supercell of 96 atoms that repeats every 8.9 Å, with the crystal's lattice held. The vacancy and its saddles were then relaxed again in a cell of 288 atoms (15.4 Å), whose energies are given. The vacancy is lowest at Co2. It is 0.12 eV higher at Co1. Energies are counted from the vacancy's lowest form. The vacancy's lowest hops are one from Co2 to Co1, of 2.46 Å, with its saddle at 0.98 eV; one from Co2 to Co2, of 2.57 Å along a, at 1.03 eV; one from Co1 to Co1, of 2.57 Å along a, at 1.08 eV. Of 7 candidate hops, 3 were followed to a saddle. As the potential relaxes them, without DFT, the hops that it followed to a saddle cross the crystal in the ab plane at 0.98 eV, which is at best an upper limit. That figure doesn't count as a value. Halfway along, and roughly relaxed by the potential in the smaller cell, one hop whose saddle wasn't reached lies at 0.89 eV. The search broke down there, so that is no result. Its band had its highest image at 34.50 eV when given up, which is no result either. Every barrier, place, length and energy here, but the perfect crystal's, comes from structures that the learned potential relaxed and DFT didn't. Fixed settings of the search for hops, unless a run says otherwise: BFGS relaxes the defect's forms to 0.015 eV/Å or for 150 steps, whichever comes first. A band starts with 5 to 9 images between its ends, and has springs of 1 eV/Å² and the improved tangent. FIRE moves it to 0.3 eV/Å or for 25 steps, and then, with its top image climbing and looser limits for the others, to 0.04 eV/Å or for 80 steps. A band that passes a resting place is split there. A top image that hasn't settled is then moved on its own, by BFGS. A hop is given up if its ends relax to other places, if over 0.12 eV/Å is left on its top image, or if an atom jumps over 2.2 Å between images. In a larger cell BFGS relaxes each form and saddle to 0.01 eV/Å or for 110 steps, with a saddle kept from moving along its band. Any band still running 120 minutes into the search is stopped, and so is any relaxation at 180 minutes. Within one search, any second potential only recalculates the energies, with no atom moved, and its figures aren't given here.", "The remaining notes are on the crystal's structure and ground state.", "Another structure of this formula, one built by analogy with a form of RuIr₃, in space group I4/mmm, lies 11 meV per atom below the crystal."]}, "run_times": {"this_calculation": ["The learned potential PET-OMat, relaxations and nudged elastic bands for a vacancy's hops (95 atoms, at least 3 paths, minima and saddles relaxed again with 287 atoms): 18 min on 16 vCPUs (AMD EPYC)."]}}